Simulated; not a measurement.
{"formula": "ZnMnS2", "space_group": "P3m1", "property": "Bader charges", "method": {"name": "r²SCAN, with Bader's analysis of the density", "program": "our DFT code", "known_error": "In our tests on over 100 crystals, our DFT code's and VASP's mean charges of an element differed by 0.01 e in the median, and by about 0.3 e at most, in perchlorates, where our DFT code's match a calculation with all the electrons."}, "notes": ["Sites are numbered by element in the order of the structure's list, and are given only where an element's atoms differ by 0.05 e or more.", "A Bader charge is not an oxidation state: in a salt it's usually smaller, and in an alloy it also counts how the atoms share the space.", "Our own script averages the atoms' charges, and gives any maximum of the density on a bond between two like atoms of a non-metal or metalloid to those atoms.", "The remaining notes are on the crystal's structure and ground state.", "r²SCAN can choose the wrong magnetic order, or give one to a crystal that really has none."], "caution": "The crystal's structure or ground state is in some doubt; see the notes after the results.", "values": {"mean_charges_e": {"Zn": 0.97, "Mn": 1.22, "S": -1.1}, "charges_of_unlike_sites_e": {"S1": -1.15, "S2": -1.04}, "mean_basin_volumes_Å3": {"Zn": 13.3, "Mn": 13.7, "S": 27.5}}, "structure": {"cell": {"a": 3.851, "c": 6.393}, "sites": [["Zn", "1a", 0, 0, 0], ["Mn", "1b", "1/3", "2/3", 0.4988], ["S", "1a", 0, 0, 0.6338], ["S", "1b", "1/3", "2/3", 0.1204]], "relaxed_in": "r²SCAN", "starting_structure": "a calculated one from the Materials Project"}, "ground_state": {"method": "r²SCAN", "program": "our DFT code", "energy_above_hull_meV_per_atom": 17, "magnetic_order": "antiferromagnetic"}, "notes_on_the_results": {"notes": ["The remaining notes are on the crystal's structure and ground state.", "A non-collinear magnetic order, of which none was calculated, is likely to be lower.", "In its magnetic order, a distortion strains the crystal by up to 0.2% and shifts atoms by up to 0.02 Å, which is averaged out in the structure that is given.", "Without a U, the gap in r²SCAN of a compound with moments on an open d shell can be several times too narrow."]}, "run_times": {"this_property": ["Our DFT code, r²SCAN single point with Bader charges (16 atoms, 144 k-points, spin-polarised): 33 s on 16 vCPUs (AMD EPYC)."]}}